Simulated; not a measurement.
{"case": "Sb in place of Ge at the interface of NiGe(001) on Ge(001)", "method": "The results below are calculated by density functional theory, and not measured. Each follows the name of its functional. The learned potential PET-MAD relaxed 296 starting structures. From its lowest and displacements of the best, r²SCAN in our DFT code (PAW, 500 eV, Gaussian smearing of 0.1 eV) relaxed 27 to 0.02 eV/Å on a shifted 3×2 k-mesh, and gave the listed sites' values on 5×4. The slab has a dipole correction. Its two ends are held, at the distance that PET-MAD's relaxation or else the clean cell gave, unless r²SCAN's stress across it was over 0.3 GPa and so reset that. HSE06, also in our DFT code, ran on the whole cell at r²SCAN's structures. Its value is its difference from r²SCAN on 2×2, added to r²SCAN's. Taking that on 2×2 with another shift instead moves the energies and shifts that are given by up to 0.03 eV. For 5 of HSE06's sites our DFT code warned that a state with a gap or unpaired electrons might lie lower, which wasn't pursued. Band edges are the bulk crystal's in the same functional, placed in the cell by the potential at its atoms. A site has spin only where a moment is given. Nothing has spin–orbit coupling.", "check_against_measurements": "This method failed its check against measurements: r²SCAN missed 14 segregation and partition energies at silicides and germanides by 0.46 eV (root mean square), against 0.28 eV for guessing zero, though nearly all of those rest on one study each and about half weren't at equilibrium. Its shifts at the lowest site missed 22 measured changes in the effective barrier, mostly at unknown densities of dopant, by 0.26 eV, against 0.29 eV for guessing no change, and had the right sign for only 11 of the 15 that were 0.1 eV or more. No measurement tested the segregation energy from the semiconductor's interior, which site is lowest, the barriers themselves, or any value in HSE06 or at the lower density.", "numerical_checks": "In 24 cases at contacts, r²SCAN single points in VASP came within 0.08 eV of our DFT code's for one segregation energy each and any shift, and a finer k-mesh moved those by up to 0.04 eV. A longer search found no lower site for that energy but for a form of Se in Si that only a dense sheet can take. A slab thinner by a fifth moved four dopants' energies at one contact by up to 0.07 eV from the semiconductor's interior and 0.13 eV from the metal's.", "limits": "This is one ordered interface at 0 K, with one dopant atom in each cell. It has no steps, dislocations, vacancies, clusters or second phases, which can dominate a real sample, and nothing tests whether so much of the dopant would dissolve.", "interface": "Calculated figures here are r²SCAN's, unless another method is named. NiGe (MnP type, space group Pnma, with a = 5.31, b = 3.45 and c = 5.80 Å before straining) is laid with its (001) face on Ge(001), and its [2 1 0] direction along the semiconductor's [0 1 0]. The semiconductor has r²SCAN's own lattice, and the contact is strained to fit it, by +1.7% along that direction and +3.8% across it, with a shear strain of 0.8%. That leaves it under a mean tension of 3.8 GPa, which a relaxed film lacks. That stress lowers a dopant's energy inside the contact by about 0.12 eV for each 5 Å³ that it adds, and does the opposite for one that shrinks the crystal. This orientation was picked because it fits a small cell, and needn't be the one in which a real film grows. The Ge ends in a plane of 5 Ge (a whole one has 6), with 1 bond between those atoms. The next plane has 1 Ni, and the one over it 1 Ge. At the interface, 1 Ni lies off the contact's own sites, and is counted with it. The bonds from the semiconductor to the contact, up to 1.2 times the sum of the covalent radii, are 7 Ge–Ni of 2.35 to 2.53 Å and 5 Ge–Ge of 2.43 to 2.80 Å. The slab has 30 Å of the semiconductor under 17 Å of the contact. The contact's far face is held on the strained crystal's sites, and is bare. Hydrogen closes every bond of the semiconductor's far face. In r²SCAN the Fermi level lies in or close to the valence band, so carriers bend the bands, by 0.06 eV between a depth of 8 Å and where the barrier is read. A test of whether the clean slab would keep a magnetic moment gave no result. The learned potential PET-MAD searched over where each crystal ends and how the two lie, with single atoms of Ni and Ge added or removed, and r²SCAN relaxed 10 of its lowest structures. The lowest of those was taken. Short anneals with that potential then found no lower arrangement of the same atoms. The search may have missed a lower structure, and kept only abrupt ones, so any mixing or further reaction of the two crystals is left out. The structure wasn't compared with a measured one.", "definitions": "The segregation energy is that of the cell with Sb on the lowest site found at the interface, less that with it on the lowest found in one side's interior, both in place of Ge. It is negative where the dopant prefers the interface, which reaches from about 3.7 Å under the boundary to 3.6 Å over it. The boundary is the height at which Ge, below, meets NiGe. The energies in sites count from that lowest site at the interface. Every cell is neutral and has one dopant, so in an interior too the dopants form a sheet. Its carriers can pass to the other side, 1 to 2 nm away, so that reference isn't a bulk crystal's at a set Fermi level. The shift is the doped cell's barrier for electrons less the clean cell's, from the electrostatic potential at the deep atoms of each side, so that it includes any band bending in the first 1 to 2 nm. The barrier for holes changes by as much the other way. A barrier lies between the Fermi level and a band edge of bulk Ge, and is negative where the Fermi level is in that band. Sb was also tried in place of Ni or as an interstitial, with DFT only where the potential put that near the lowest. Sites that replace different atoms are compared at the chemical potentials that the crystals Ge and NiGe set.", "warnings": ["HSE06 had a coarse k-mesh here, on which other contacts' shifts were up to about 0.1 eV off.", "In r²SCAN the fit leaves NiGe under a mean tension of 3.8 GPa, which can move a misfitting dopant's energy there by tenths of an eV from a relaxed film's.", "There is no value at a lower density, so how far the results are from a lone dopant's is untested.", "Some of these results are doubtful; see the notes after them."], "dopant_density_in_1e14_per_cm2": 1.03, "segregation_energy_eV": {"from the interior of Ge": {"r2SCAN": -1.13, "HSE06": -1.16}, "from the interior of NiGe": {"r2SCAN": -0.69, "HSE06": -0.67}}, "electron_barrier_shift_eV": {"r2SCAN": -0.01, "HSE06": -0.02}, "lowest_site_at_the_interface": {"relaxed_in": "r2SCAN", "place": "the third atomic layer of NiGe", "sort": "in place of Ge", "height_over_the_boundary_A": 1.1, "neighbours": "4 Ni at 2.57 to 2.62 Å and 1 Ge at 2.93 Å", "replaces_atom": 147}, "partition_energy_eV": {"inside NiGe less inside Ge": {"r2SCAN": -0.44, "HSE06": -0.49}}, "barriers_eV": {"r2SCAN": {"clean": {"for electrons": 0.38, "for holes": -0.03}, "doped": {"for electrons": 0.37, "for holes": -0.02}}, "HSE06": {"clean": {"for electrons": 0.73, "for holes": 0.01}, "doped": {"for electrons": 0.71, "for holes": 0.03}}}, "sites": [{"relaxed_in": "r2SCAN", "place": "the interior of Ge", "sort": "in place of Ge", "height_over_the_boundary_A": -15.8, "neighbours": "4 Ge at 2.64 Å", "replaces_atom": 58, "counts_as_the_interface": false, "energy_eV": {"r2SCAN": 1.13, "HSE06": 1.16}, "raises_the_upper_ends_levels_against_the_lowers_by_eV": {"r2SCAN": 0.7}}, {"relaxed_in": "r2SCAN", "place": "the seventh atomic layer of Ge", "sort": "in place of Ge", "height_over_the_boundary_A": -8.6, "neighbours": "4 Ge at 2.63 to 2.65 Å", "replaces_atom": 90, "counts_as_the_interface": false, "energy_eV": {"r2SCAN": 0.84}, "raises_the_upper_ends_levels_against_the_lowers_by_eV": {"r2SCAN": 0.55}}, {"relaxed_in": "r2SCAN", "place": "the third atomic layer of Ge", "sort": "in place of Ge", "height_over_the_boundary_A": -2.9, "neighbours": "4 Ge at 2.64 to 2.75 Å", "replaces_atom": 112, "counts_as_the_interface": true, "energy_eV": {"r2SCAN": 0.4, "HSE06": 0.38}, "electron_barrier_shift_eV": {"r2SCAN": -0.12, "HSE06": -0.21}}, {"relaxed_in": "r2SCAN", "place": "the first atomic layer of Ge", "sort": "in place of Ge", "height_over_the_boundary_A": -0.4, "neighbours": "1 Ni at 2.48 Å and 3 Ge at 2.62 to 2.69 Å", "replaces_atom": 138, "counts_as_the_interface": true, "energy_eV": {"r2SCAN": 0.03}, "electron_barrier_shift_eV": {"r2SCAN": -0.03}}, {"relaxed_in": "r2SCAN", "place": "the first atomic layer of Ge", "sort": "in place of Ge", "height_over_the_boundary_A": -0.1, "neighbours": "1 Ni at 2.60 Å and 3 Ge at 2.62 to 2.78 Å", "replaces_atom": 132, "counts_as_the_interface": true, "energy_eV": {"r2SCAN": 0.05}, "electron_barrier_shift_eV": {"r2SCAN": -0.02}}, {"relaxed_in": "r2SCAN", "place": "the first atomic layer of Ge", "sort": "in place of Ge", "height_over_the_boundary_A": 0.1, "neighbours": "2 Ni at 2.52 to 2.65 Å and 2 Ge at 2.64 to 2.77 Å", "replaces_atom": 114, "counts_as_the_interface": true, "energy_eV": {"r2SCAN": 0.02, "HSE06": -0.01}, "electron_barrier_shift_eV": {"r2SCAN": -0.02, "HSE06": -0.04}}, {"relaxed_in": "r2SCAN", "place": "the third atomic layer of NiGe", "sort": "in place of Ge", "height_over_the_boundary_A": 1.1, "neighbours": "4 Ni at 2.57 to 2.62 Å and 1 Ge at 2.93 Å", "replaces_atom": 147, "counts_as_the_interface": true, "energy_eV": {"r2SCAN": 0.0, "HSE06": 0.0}, "electron_barrier_shift_eV": {"r2SCAN": -0.01, "HSE06": -0.02}}, {"relaxed_in": "r2SCAN", "place": "the interior of NiGe", "sort": "in place of Ge", "height_over_the_boundary_A": 9.8, "neighbours": "6 Ni at 2.46 to 2.57 Å", "replaces_atom": 259, "counts_as_the_interface": false, "energy_eV": {"r2SCAN": 0.69, "HSE06": 0.67}}], "change_in_an_electrons_potential_energy": {"about": "In r²SCAN, with the dopant on that lowest site: the median over the other atoms in slices of 4 Å, against the deep atoms of Ge.", "height_over_the_boundary_A": [-29, -26, -21, -18, -14, -10, -6, -2, 2, 6, 10, 14, 17], "eV": [0.0, 0.0, 0.0, 0.0, 0.0, 0.0, -0.01, -0.01, 0.0, 0.0, 0.01, 0.01, 0.0]}, "structures": {"about": "Cartesian positions in Å, both relaxed in r²SCAN. The doped one has the lowest site at the interface, and began from PET-MAD's relaxed structure. Atoms count from 1.", "cell": [[4.013, 8.0261, 0.0], [-8.0261, 8.0261, 0.0], [0.0, 0.0, 61.3944]], "boundary_z": 37.74, "held_atoms": [1, 2, 8, 9, 15, 16, 22, 23, 29, 30, 36, 37, 43, 44, 45, 46, 47, 48, 49, 50, 51, 52, 53, 54, 198, 199, 200, 201, 214, 215, 216, 217, 230, 231, 232, 233, 246, 247, 248, 249, 262, 263, 264, 265], "clean": ["Ge -0.010 2.310 7.882", "Ge -2.016 13.998 9.213", "Ge -6.029 7.983 10.627", "Ge -0.009 12.046 12.042", "Ge -4.022 6.026 13.460", "Ge 1.998 10.033 14.879", "Ge -2.014 4.014 16.298", "Ge -0.009 6.323 7.883", "Ge -6.029 9.985 9.212", "Ge -6.029 11.995 10.627", "Ge -4.022 8.033 12.042", "Ge -4.022 10.040 13.460", "Ge -2.015 6.020 14.878", "Ge -2.014 8.026 16.297", "Ge -0.010 10.336 7.882", "Ge 1.997 5.971 9.213", "Ge 1.997 7.983 10.627", "Ge -4.022 12.046 12.042", "Ge -4.022 14.052 13.460", "Ge -2.015 10.033 14.879", "Ge -2.014 12.040 16.298", "Ge -4.023 6.323 7.883", "Ge 1.997 9.985 9.212", "Ge -2.016 3.969 10.627", "Ge 4.004 8.033 12.042", "Ge -0.009 2.014 13.460", "Ge -2.015 14.046 14.878", "Ge -6.028 8.026 16.297", "Ge -4.023 10.336 7.882", "Ge -2.016 5.972 9.213", "Ge -2.016 7.983 10.627", "Ge -0.009 4.020 12.042", "Ge -0.009 6.026 13.460", "Ge -6.028 10.033 14.879", "Ge 1.999 4.014 16.298", "Ge -4.023 14.349 7.883", "Ge -2.016 9.985 9.213", "Ge -2.016 11.995 10.627", "Ge -0.009 8.033 12.042", "Ge -0.009 10.040 13.460", "Ge 1.998 6.020 14.878", "Ge 1.999 8.026 16.297", "H -0.009 3.816 7.617", "H -0.009 1.657 6.500", "H -0.009 5.671 6.500", "H -0.009 7.829 7.618", "H -0.009 11.842 7.617", "H -0.010 9.683 6.500", "H -4.023 7.829 7.619", "H -4.023 5.671 6.500", "H -4.023 11.842 7.617", "H -4.022 9.683 6.500", "H -4.022 13.697 6.500", "H -4.022 15.855 7.619", "Ge 4.005 8.026 17.717", "Ge -0.008 2.006 19.136", "Ge -2.013 14.047 20.558", "Ge -6.026 8.028 21.979", "Ge -0.006 12.037 23.392", "Ge -4.023 6.017 24.809", "Ge 2.003 10.033 26.246", "Ge -2.017 4.018 27.666", "Ge 4.008 8.020 29.077", "Ge -0.008 4.014 17.718", "Ge -0.007 6.021 19.138", "Ge -6.027 10.032 20.555", "Ge 2.000 4.011 21.974", "Ge -4.019 8.030 23.399", "Ge -4.017 10.037 24.821", "Ge -2.018 6.011 26.226", "Ge -2.010 8.018 27.635", "Ge -0.011 4.024 29.090", "Ge -0.007 8.026 17.716", "Ge -0.007 10.032 19.135", "Ge 2.000 6.021 20.558", "Ge 2.001 8.027 21.979", "Ge -4.018 12.037 23.392", "Ge -4.019 14.041 24.811", "Ge -2.006 10.039 26.237", "Ge -2.008 12.048 27.661", "Ge -0.006 7.999 29.053", "Ge -0.008 12.040 17.718", "Ge -4.020 6.021 19.138", "Ge 1.999 10.032 20.556", "Ge -2.013 4.013 21.973", "Ge 4.007 8.028 23.401", "Ge -0.005 2.011 24.821", "Ge -2.014 14.047 26.232", "Ge -6.029 8.028 27.648", "Ge -0.009 12.045 29.094", "Ge -4.021 8.026 17.716", "Ge -4.020 10.032 19.136", "Ge -2.013 6.022 20.557", "Ge -2.012 8.028 21.979", "Ge -0.007 4.011 23.392", "Ge -0.006 6.014 24.814", "Ge -6.025 10.042 26.243", "Ge 2.004 4.020 27.674", "Ge -4.014 8.033 29.049", "Ge -4.021 12.040 17.718", "Ge -4.020 14.047 19.138", "Ge -2.013 10.031 20.554", "Ge -2.012 12.036 21.973", "Ge -0.005 8.026 23.400", "Ge -0.001 10.035 24.819", "Ge 2.002 6.010 26.231", "Ge 2.007 8.012 27.649", "Ge -4.007 12.050 29.091", "Ge -0.029 2.004 30.486", "Ge -5.980 6.053 31.944", "Ge -6.013 8.086 33.363", "Ge -0.015 12.008 34.835", "Ge -4.318 6.027 36.215", "Ge -1.775 1.861 37.879", "Ge -0.001 6.028 30.527", "Ge -6.032 10.030 31.873", "Ge -6.010 12.011 33.302", "Ge -4.066 8.114 34.875", "Ge -3.799 10.168 36.271", "Ge -2.203 6.168 37.468", "Ge -0.026 9.993 30.462", "Ge 2.022 6.033 31.941", "Ge 2.013 8.049 33.367", "Ge -3.920 12.004 34.624", "Ge -4.042 14.004 36.000", "Ge -1.210 8.295 38.191", "Ge -4.005 6.053 30.491", "Ge 1.957 10.012 31.889", "Ge -2.095 3.999 33.280", "Ge 0.011 0.078 34.796", "Ge 0.062 2.116 36.225", "Ge -2.339 13.780 37.760", "Ge -4.012 10.023 30.482", "Ge -2.023 6.055 31.944", "Ge -2.030 8.030 33.438", "Ge -0.078 3.945 34.606", "Ge -0.122 5.911 36.032", "Ge -5.926 10.801 37.437", "Ge -3.991 14.055 30.525", "Ge -2.008 9.978 31.908", "Ge -1.925 12.002 33.270", "Ge 0.029 8.058 34.825", "Ge 0.100 10.015 36.417", "Ge 1.967 5.280 37.155", "Ni 3.095 8.634 39.692", "Ni -2.247 2.904 40.124", "Ge -6.598 7.987 39.125", "Ge 0.147 2.423 40.828", "Ni -6.157 7.175 42.435", "Ni 0.615 1.540 43.161", "Ge 3.528 7.800 41.950", "Ge -1.731 2.178 43.676", "Ni -3.094 5.468 39.695", "Ni -4.514 8.011 40.343", "Ge -0.934 4.591 39.093", "Ge -2.271 7.292 40.908", "Ni -0.583 3.901 42.495", "Ni -1.793 6.332 43.163", "Ge -2.844 4.540 41.877", "Ge -4.094 7.042 43.650", "Ni -5.825 10.209 39.711", "Ni 1.047 4.676 40.367", "Ge -3.565 9.885 39.184", "Ge -4.652 12.094 40.720", "Ni -2.970 8.851 42.465", "Ni -4.157 11.220 43.079", "Ge -5.332 9.458 41.956", "Ge 1.522 3.786 43.652", "Ni -0.166 7.017 39.842", "Ni -1.299 9.533 40.287", "Ge 2.096 6.549 39.221", "Ge 0.980 8.781 40.874", "Ni 2.642 5.521 42.463", "Ni 1.432 7.948 43.144", "Ge 0.300 6.140 42.010", "Ge -0.908 8.626 43.668", "Ni -2.519 12.136 39.567", "Ni -3.809 14.332 40.331", "Ge -0.286 11.487 39.075", "Ge -5.300 5.755 40.758", "Ni 0.206 10.371 42.417", "Ni -0.932 12.802 43.074", "Ge -2.099 11.117 41.816", "Ge -3.275 13.448 43.619", "Ni -1.884 10.416 37.726", "Ni 3.061 8.699 45.282", "Ni -2.165 3.082 45.933", "Ge -6.627 8.052 44.729", "Ge 0.183 2.424 46.475", "Ni -6.181 7.171 48.081", "Ni 3.070 8.724 50.904", "Ni -2.142 3.105 51.550", "Ni 0.638 1.543 48.737", "Ge -6.627 8.059 50.345", "Ge 3.517 7.818 47.536", "Ge -1.704 2.207 49.292", "Ge 0.184 2.464 52.121", "Ni -6.194 7.193 53.686", "Ni 0.628 1.575 54.348", "Ge 3.508 7.854 53.140", "Ge -1.709 2.236 54.894", "Ni -3.357 5.512 45.270", "Ni -4.542 7.932 45.917", "Ge -1.025 4.827 44.752", "Ge -2.215 7.261 46.469", "Ni -0.576 3.951 48.074", "Ni -3.350 5.516 50.901", "Ni -4.549 7.921 51.549", "Ni -1.767 6.363 48.730", "Ge -1.012 4.848 50.339", "Ge -2.912 4.620 47.529", "Ge -4.103 7.032 49.290", "Ge -2.223 7.279 52.121", "Ni -0.576 3.983 53.686", "Ni -1.780 6.391 54.348", "Ge -2.913 4.644 53.140", "Ge -4.117 7.052 54.894", "Ni -5.758 10.323 45.279", "Ni 1.064 4.686 45.925", "Ge -3.416 9.699 44.712", "Ge -4.613 12.070 46.474", "Ni -2.968 8.778 48.080", "Ni -5.760 10.331 50.900", "Ni 1.063 4.710 51.545", "Ni -4.176 11.183 48.739", "Ge -3.416 9.666 50.344", "Ge -5.306 9.434 47.540", "Ge 1.505 3.814 49.286", "Ge -4.633 12.093 52.121", "Ni -2.984 8.799 53.686", "Ni -4.188 11.206 54.348", "Ge -5.321 9.460 53.140", "Ge 1.501 3.841 54.894", "Ni -0.138 7.110 45.266", "Ni -1.343 9.529 45.934", "Ge 2.203 6.430 44.733", "Ge 0.986 8.853 46.480", "Ni 2.644 5.560 48.079", "Ni -0.140 7.118 50.902", "Ni -1.339 9.524 51.554", "Ni 1.440 7.960 48.741", "Ge 2.201 6.451 50.345", "Ge 0.308 6.215 47.530", "Ge -0.897 8.635 49.294", "Ge 0.986 8.884 52.121", "Ni 2.635 5.588 53.686", "Ni 1.431 7.996 54.348", "Ge 0.297 6.249 53.140", "Ge -0.906 8.657 54.894", "Ni -2.541 11.950 45.259", "Ni -3.741 14.330 45.918", "Ge -0.218 11.276 44.697", "Ge -5.419 5.657 46.475", "Ni 0.235 10.379 48.083", "Ni -2.546 11.936 50.901", "Ni -3.749 14.340 51.548", "Ni -0.966 12.791 48.741", "Ge -0.207 11.271 50.343", "Ge -2.100 11.050 47.533", "Ge -3.305 13.451 49.292", "Ge -5.433 5.674 52.121", "Ni 0.227 10.404 53.686", "Ni -0.977 12.812 54.348", "Ge -2.110 11.065 53.140", "Ge -3.314 13.473 54.894"], "doped": ["Ge -0.010 2.310 7.855", "Ge -2.016 13.998 9.186", "Ge -6.027 7.982 10.599", "Ge -0.007 12.042 12.013", "Ge -4.019 6.022 13.429", "Ge 2.001 10.027 14.848", "Ge -2.011 4.007 16.266", "Ge -0.009 6.323 7.856", "Ge -6.029 9.985 9.185", "Ge -6.027 11.995 10.599", "Ge -4.020 8.030 12.013", "Ge -4.019 10.035 13.430", "Ge -2.012 6.013 14.847", "Ge -2.011 8.019 16.265", "Ge -0.010 10.336 7.855", "Ge 1.997 5.972 9.186", "Ge 1.999 7.982 10.599", "Ge -4.020 12.042 12.013", "Ge -4.019 14.048 13.429", "Ge -2.012 10.027 14.848", "Ge -2.011 12.033 16.266", "Ge -4.023 6.323 7.856", "Ge 1.997 9.985 9.185", "Ge -2.014 3.969 10.599", "Ge 4.006 8.030 12.013", "Ge -0.006 2.009 13.430", "Ge -2.012 14.039 14.847", "Ge -6.024 8.019 16.265", "Ge -4.023 10.336 7.855", "Ge -2.016 5.972 9.186", "Ge -2.014 7.982 10.599", "Ge -0.007 4.016 12.013", "Ge -0.006 6.022 13.429", "Ge -6.025 10.027 14.848", "Ge 2.002 4.007 16.266", "Ge -4.023 14.349 7.856", "Ge -2.016 9.985 9.185", "Ge -2.014 11.995 10.599", "Ge -0.007 8.030 12.013", "Ge -0.006 10.035 13.430", "Ge 2.001 6.013 14.847", "Ge 2.002 8.019 16.265", "H -0.009 3.816 7.590", "H -0.009 1.657 6.473", "H -0.009 5.671 6.473", "H -0.009 7.829 7.591", "H -0.009 11.842 7.590", "H -0.010 9.683 6.473", "H -4.023 7.829 7.592", "H -4.023 5.671 6.473", "H -4.023 11.842 7.590", "H -4.022 9.683 6.473", "H -4.022 13.697 6.473", "H -4.022 15.855 7.592", "Ge 4.009 8.016 17.683", "Ge -0.004 1.996 19.101", "Ge -2.009 14.034 20.523", "Ge -6.022 8.015 21.942", "Ge -0.001 12.021 23.354", "Ge -4.017 6.000 24.770", "Ge 2.009 10.015 26.207", "Ge -2.011 3.999 27.628", "Ge 4.015 7.993 29.028", "Ge -0.004 4.005 17.685", "Ge -0.003 6.011 19.103", "Ge -6.023 10.019 20.519", "Ge 2.005 3.998 21.937", "Ge -4.014 8.014 23.362", "Ge -4.012 10.021 24.783", "Ge -2.012 5.992 26.187", "Ge -2.005 7.999 27.594", "Ge -0.005 4.004 29.051", "Ge -0.004 8.017 17.682", "Ge -0.003 10.022 19.101", "Ge 2.004 6.008 20.523", "Ge 2.005 8.014 21.943", "Ge -4.013 12.021 23.354", "Ge -4.013 14.024 24.773", "Ge -2.001 10.022 26.199", "Ge -2.001 12.028 27.624", "Ge 0.000 7.979 29.008", "Ge -0.004 12.031 17.685", "Ge -4.016 6.011 19.103", "Ge 2.003 10.019 20.520", "Ge -2.008 3.999 21.936", "Ge 4.012 8.013 23.364", "Ge 0.000 1.995 24.783", "Ge -2.007 14.025 26.191", "Ge -6.022 8.007 27.604", "Ge -0.002 12.022 29.058", "Ge -4.017 8.017 17.683", "Ge -4.016 10.022 19.101", "Ge -2.009 6.009 20.522", "Ge -2.008 8.015 21.943", "Ge -0.002 3.995 23.354", "Ge -0.002 5.996 24.774", "Ge -6.019 10.024 26.204", "Ge 2.010 4.001 27.634", "Ge -4.009 8.009 29.007", "Ge -4.017 12.030 17.685", "Ge -4.016 14.037 19.103", "Ge -2.009 10.018 20.519", "Ge -2.008 12.023 21.936", "Ge -0.001 8.011 23.363", "Ge 0.004 10.020 24.781", "Ge 2.007 5.990 26.189", "Ge 2.012 7.990 27.604", "Ge -4.001 12.029 29.052", "Ge -0.023 1.974 30.433", "Ge -5.973 6.030 31.906", "Ge -6.002 8.066 33.324", "Ge 0.010 11.956 34.761", "Ge -4.268 5.963 36.133", "Ge -1.764 1.877 37.858", "Ge 0.005 6.011 30.484", "Ge -6.031 10.001 31.821", "Ge -6.024 11.985 33.239", "Ge -4.062 8.094 34.846", "Ge -3.791 10.159 36.243", "Ge -2.197 6.182 37.446", "Ge -0.016 9.967 30.423", "Ge 2.027 6.016 31.899", "Ge 2.026 8.024 33.340", "Ge -3.938 11.951 34.546", "Ge -4.038 13.949 35.922", "Ge -1.203 8.322 38.154", "Ge -3.997 6.032 30.453", "Ge 1.974 9.979 31.844", "Ge -2.071 3.968 33.224", "Ge 0.033 0.060 34.769", "Ge 0.081 2.111 36.196", "Ge -2.273 13.404 37.556", "Ge -4.007 10.000 30.438", "Ge -2.015 6.035 31.904", "Ge -2.024 8.008 33.404", "Ge -0.070 3.933 34.573", "Ge -0.115 5.899 36.008", "Ge -5.907 10.831 37.413", "Ge -3.984 14.035 30.485", "Ge -2.003 9.950 31.862", "Ge -1.922 11.972 33.221", "Ge 0.036 8.041 34.793", "Ge 0.111 9.999 36.387", "Ge 1.983 5.303 37.129", "Ni 3.040 8.631 39.679", "Ni -2.208 2.923 40.109", "Sb -6.607 8.002 38.825", "Ge 0.168 2.419 40.804", "Ni -6.146 7.178 42.453", "Ni 0.627 1.554 43.147", "Ge 3.530 7.827 41.948", "Ge -1.720 2.192 43.668", "Ni -3.107 5.482 39.683", "Ni -4.507 8.011 40.335", "Ge -0.923 4.640 39.099", "Ge -2.256 7.295 40.891", "Ni -0.580 3.907 42.476", "Ni -1.788 6.347 43.154", "Ge -2.838 4.557 41.863", "Ge -4.088 7.046 43.649", "Ni -5.765 10.298 39.718", "Ni 1.049 4.688 40.381", "Ge -3.522 9.864 39.187", "Ge -4.636 12.135 40.731", "Ni -2.973 8.851 42.447", "Ni -4.152 11.226 43.076", "Ge -5.326 9.465 41.942", "Ge 1.526 3.802 43.641", "Ni -0.148 7.041 39.819", "Ni -1.292 9.551 40.264", "Ge 2.126 6.510 39.227", "Ge 0.975 8.800 40.875", "Ni 2.657 5.543 42.469", "Ni 1.431 7.966 43.143", "Ge 0.302 6.162 42.001", "Ge -0.908 8.638 43.662", "Ni -2.514 12.118 39.577", "Ni -3.779 14.344 40.369", "Ge -0.257 11.482 39.083", "Ge -5.315 5.774 40.739", "Ni 0.215 10.390 42.414", "Ni -0.928 12.805 43.061", "Ge -2.093 11.112 41.820", "Ge -3.267 13.454 43.622", "Ni -1.875 10.483 37.697", "Ni 3.067 8.710 45.274", "Ni -2.158 3.090 45.927", "Ge -6.622 8.062 44.726", "Ge 0.188 2.433 46.471", "Ni -6.176 7.176 48.082", "Ni 3.073 8.727 50.901", "Ni -2.140 3.107 51.547", "Ni 0.644 1.550 48.733", "Ge -6.625 8.062 50.344", "Ge 3.522 7.826 47.535", "Ge -1.701 2.211 49.289", "Ge 0.185 2.465 52.121", "Ni -6.194 7.193 53.686", "Ni 0.628 1.575 54.348", "Ge 3.508 7.854 53.140", "Ge -1.709 2.236 54.894", "Ni -3.349 5.519 45.265", "Ni -4.537 7.939 45.918", "Ge -1.019 4.835 44.737", "Ge -2.210 7.269 46.466", "Ni -0.573 3.956 48.071", "Ni -3.347 5.518 50.900", "Ni -4.548 7.925 51.549", "Ni -1.765 6.367 48.729", "Ge -1.010 4.851 50.338", "Ge -2.908 4.626 47.526", "Ge -4.098 7.037 49.289", "Ge -2.222 7.281 52.120", "Ni -0.576 3.983 53.686", "Ni -1.780 6.391 54.348", "Ge -2.913 4.644 53.140", "Ge -4.117 7.052 54.894", "Ni -5.757 10.332 45.270", "Ni 1.065 4.694 45.919", "Ge -3.413 9.704 44.704", "Ge -4.613 12.078 46.469", "Ni -2.964 8.785 48.078", "Ni -5.758 10.333 50.897", "Ni 1.066 4.711 51.545", "Ni -4.171 11.188 48.734", "Ge -3.414 9.670 50.341", "Ge -5.302 9.442 47.535", "Ge 1.509 3.820 49.285", "Ge -4.630 12.095 52.119", "Ni -2.984 8.799 53.686", "Ni -4.188 11.206 54.348", "Ge -5.321 9.460 53.140", "Ge 1.501 3.841 54.894", "Ni -0.135 7.119 45.262", "Ni -1.339 9.537 45.926", "Ge 2.205 6.442 44.730", "Ge 0.990 8.861 46.474", "Ni 2.647 5.565 48.076", "Ni -0.137 7.121 50.900", "Ni -1.338 9.527 51.551", "Ni 1.443 7.966 48.736", "Ge 2.202 6.454 50.343", "Ge 0.309 6.221 47.527", "Ge -0.894 8.639 49.292", "Ge 0.987 8.886 52.120", "Ni 2.635 5.588 53.686", "Ni 1.431 7.996 54.348", "Ge 0.297 6.249 53.140", "Ge -0.906 8.657 54.894", "Ni -2.535 11.955 45.261", "Ni -3.738 14.340 45.920", "Ge -0.214 11.287 44.693", "Ge -5.413 5.666 46.472", "Ni 0.238 10.384 48.078", "Ni -2.544 11.939 50.898", "Ni -3.749 14.343 51.546", "Ni -0.962 12.796 48.737", "Ge -0.205 11.274 50.341", "Ge -2.095 11.056 47.530", "Ge -3.302 13.455 49.288", "Ge -5.432 5.676 52.120", "Ni 0.227 10.404 53.686", "Ni -0.977 12.812 54.348", "Ge -2.110 11.065 53.140", "Ge -3.314 13.473 54.894"]}, "notes_on_the_results": {"warnings": ["In r²SCAN the Fermi level of the clean and doped cells lies at or past a band edge of Ge. Carriers then limit the shift, which depends on the method's gap and the slab's thickness.", "In HSE06 the Fermi level of the clean and doped cells lies at or past a band edge of Ge. Carriers then limit the shift, which depends on the method's gap and the slab's thickness.", "In r²SCAN a site about halfway to the interior of Ge differs from the like site there by −0.29 eV, so that reference depends on its depth or its neighbours."]}, "run_times": ["r²SCAN relaxation in our DFT code, 29 runs (265 to 266 atoms): 704 to 1,409 s each on 32 vCPUs (AMD EPYC).", "search of the dopant's sites with the learned potential PET-MAD (265 atoms): 1,637 s on 16 vCPUs (AMD EPYC).", "r²SCAN single point in our DFT code, 14 runs (2 to 265 atoms): 5 to 909 s each on 16 vCPUs (AMD EPYC).", "r²SCAN single point in our DFT code, 10 runs (265 atoms): 443 to 1,219 s each on 32 vCPUs (AMD EPYC).", "run in our DFT code that needed a larger machine, 2 runs (265 atoms): 1,040 to 1,082 s each on 32 vCPUs (AMD EPYC).", "r²SCAN single point in our DFT code, 2 runs (265 atoms): 772 to 873 s each on 60 vCPUs (AMD EPYC).", "HSE06 single point in our DFT code, 12 runs (265 atoms): 600 to 1,915 s each on 60 vCPUs (AMD EPYC, Intel Xeon).", "r²SCAN band edges of a bulk crystal in our DFT code, 2 runs (2 atoms): 6 to 7 s each on 16 vCPUs (AMD EPYC).", "HSE06 band edges of a bulk crystal in our DFT code (2 atoms): 9 s on 16 vCPUs (AMD EPYC)."]}